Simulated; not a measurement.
{"formula": "MoFe2Pt", "space_group": "I-4m2", "property": "Bader charges", "method": {"name": "r²SCAN, with Bader's analysis of the density", "program": "our DFT code", "known_error": "In our tests on over 100 crystals, our DFT code's and VASP's mean charges of an element differed by 0.01 e in the median, and by about 0.3 e at most, in perchlorates, where our DFT code's match a calculation with all the electrons."}, "notes": ["Sites are numbered by element in the order of the structure's list, and are given only where an element's atoms differ by 0.05 e or more.", "A Bader charge is not an oxidation state: in a salt it's usually smaller, and in an alloy it also counts how the atoms share the space.", "Our own script averages the atoms' charges, and gives any maximum of the density on a bond between two like atoms of a non-metal or metalloid to those atoms.", "Electrons between the atoms, as in an electride, count as an atom's unless the density has a maximum there.", "The values leave out spin–orbit coupling.", "The remaining notes are on the crystal's structure and ground state.", "r²SCAN puts the magnetic metals Cr, Fe and Co too low in energy beside many of their compounds, so one that has been made can seem unstable, most of all where that element is among its competing phases.", "r²SCAN can give a metal moments that are too large, or that the real one lacks, and can choose the wrong order."], "structure": {"cell": {"a": 3.734, "c": 7.794}, "sites": [["Mo", "2a", 0, 0, 0], ["Fe", "2b", 0, 0, 0.5], ["Fe", "2c", 0, 0.5, 0.25], ["Pt", "2d", 0, 0.5, 0.75]], "relaxed_in": "r²SCAN", "starting_structure": "a calculated one from the Alexandria database"}, "values": {"mean_charges_e": {"Mo": 0.69, "Fe": 0.28, "Pt": -1.25}, "charges_of_unlike_sites_e": {"Fe1": 0.31, "Fe2": 0.25}, "mean_basin_volumes_Å3": {"Mo": 13.8, "Fe": 11.0, "Pt": 18.6}}, "ground_state": {"method": "r²SCAN", "program": "our DFT code", "energy_above_hull_meV_per_atom": 154, "magnetic_order": "ferrimagnetic"}, "run_times": {"this_property": ["Our DFT code, r²SCAN single point with Bader charges (4 atoms, 4,000 k-points, spin-polarised): 3.3 min on 4 vCPUs (Intel Xeon)."]}}